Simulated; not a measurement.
{"formula": "Sr2Mn3As2O2", "space_group": "I4/mmm", "property": "electric field gradients and quadrupole couplings", "method": {"name": "r²SCAN", "program": "dft", "known_error": "In our tests on 74 crystals, none a known magnet or with a U, 83 quadrupole couplings lay typically 10% from the measured ones, but small ones can be far off, and in four salts with nearly degenerate d orbitals Fe's Mössbauer splittings were mostly 1.6 to 3 times too large."}, "notes": ["The gradients are for atoms at rest. Vzz is the tensor's principal value of largest size. A coupling is the size of eQVzz/h, for the isotope's tabulated quadrupole moment Q (Stone, IAEA, INDC(NDS)-0833, 2021). A site's number counts its element's sites in the structure's order.", "The remaining notes are on the crystal's structure and ground state.", "r²SCAN can give a metal moments that are too large, or that the real one lacks, and can choose the wrong order.", "r²SCAN's large moments on Mn made several metals' volumes over 5% too large in our tests."], "caution": "Some of these results are doubtful; see the notes after them.", "structure": {"cell": {"a": 4.113, "c": 18.816}, "sites": [["Sr", "4e", 0, 0, 0.4129], ["Mn", "2a", 0, 0, 0], ["Mn", "4d", 0, 0.5, 0.25], ["As", "4e", 0, 0, 0.1699], ["O", "4c", 0, 0.5, 0]], "relaxed_in": "r²SCAN", "starting_structure": "a calculated one from the Materials Project"}, "values": {"sites": {"Sr": {"Vzz_1e21_V_per_m2": -0.27, "asymmetry": 0.81, "isotope": "87Sr", "quadrupole_coupling_size_MHz": 1.98, "highest_NQR_line_MHz": 0.312}, "Mn1": {"Vzz_1e21_V_per_m2": 11.6, "asymmetry": 0.01, "isotope": "55Mn", "quadrupole_coupling_size_MHz": 92.7, "highest_NQR_line_MHz": 27.8}, "Mn2": {"Vzz_1e21_V_per_m2": 1.07, "asymmetry": 0.56, "isotope": "55Mn", "quadrupole_coupling_size_MHz": 8.54, "highest_NQR_line_MHz": 2.43}, "As": {"Vzz_1e21_V_per_m2": -0.39, "asymmetry": 0.16, "Vzz_axis": "at right angles to c", "isotope": "75As", "quadrupole_coupling_size_MHz": 2.95, "highest_NQR_line_MHz": 1.48}, "O": {"Vzz_1e21_V_per_m2": 4.51, "asymmetry": 0.66, "isotope": "17O", "quadrupole_coupling_size_MHz": 2.79, "highest_NQR_line_MHz": 0.782}}}, "ground_state": {"method": "r²SCAN", "program": "dft", "energy_above_hull_meV_per_atom": 0, "magnetic_order": "antiferromagnetic"}, "notes_on_the_results": {"notes": ["By Löwdin's projections, As's p orbital along the axis of Vzz holds 1.42 electrons, and the two across it 1.43 each on average. These counts move charge from anions to cations, so they compare only between sites with like neighbours, and to about 0.03 electron. In our tests an imbalance of under 0.2 electron followed the gradient poorly.", "At Sr, Mn1, Mn2 and O, a coarser mesh of k-points may change the gradient by up to a quarter, or by 0.04 × 10²¹ V/m² where it is small.", "The gradients are those of the magnetic state, whose order, uneven filling of the orbitals or slight distortion can give a site a gradient or an asymmetry that the structure's symmetry forbids. Where it makes a site's atoms differ, the largest is given. Vzz runs from +4.35 to +4.51 at O. An NQR line leaves out the hyperfine field of that order, which would split it.", "Where the asymmetry is near 1, Vzz's sign and axis say little.", "The remaining notes are on the crystal's structure and ground state.", "In its magnetic order, a distortion strains the crystal by up to 0.2%, which is averaged out in the structure that is given."]}, "run_times": {"this_property": ["r²SCAN single point with electric field gradients, 2 runs (18 atoms, spin-polarised): 76 s (288 k-points) and 1.8 min (624 k-points) on 16 vCPUs.", "r²SCAN single point (18 atoms, 288 k-points, spin-polarised): 52 s on 16 vCPUs (AMD EPYC).", "Together these used 62 vCPU-minutes."]}}